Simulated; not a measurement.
{"formula": "MnNiAl2", "space_group": "P4/mmm", "property": "magnetic moments under pressure", "method": {"name": "r²SCAN, from cells of slightly less and more volume with the shape and atoms relaxed, at 0 K", "program": "dft", "known_error": "In our tests of r²SCAN on three strongly magnetic metals, the net moment's fall with pressure was within 12% of the measured one in two of them, but three times too small in YFe₂, and in 29 crystals whose d ln m/d ln V was 1 or more, another meta-GGA found no magnetic order in half, and typically differed by a factor of two in the rest."}, "notes": ["The remaining notes are on the crystal's structure and ground state.", "r²SCAN can give a metal moments that are too large, or that the real one lacks, and can choose the wrong order."], "caution": "The crystal's structure or ground state is in some doubt; see the notes after the results.", "values": {"log_moment_slope_with_log_volume": 1.38, "hydrostatic_bulk_modulus_GPa": 125}, "structure": {"cell": {"a": 3.994, "c": 3.186}, "sites": [["Mn", "1a", 0, 0, 0], ["Ni", "1c", 0.5, 0.5, 0], ["Al", "2e", 0, 0.5, 0.5]], "relaxed_in": "r²SCAN", "starting_structure": "a calculated one from the Alexandria database"}, "ground_state": {"method": "r²SCAN", "program": "dft", "energy_above_hull_meV_per_atom": 57, "magnetic_order": "ferromagnetic"}, "notes_on_the_results": {"notes": ["With 2% less and more volume (steps of 0.02 in ln V), and the shape and atoms relaxed, in the same magnetic order, the pressure changes by +2.61 and −2.40 GPa, which is a bulk modulus of 125 GPa. Each 1% of volume changes a by 0.35% and c by 0.29%.", "The integral of the spin density's size, which is 0.91 μB per atom, changes by −2.83% when squeezed and by +2.70% when stretched, so d ln m/d ln V is 1.38. The net moment changes by −0.096 and +0.093 μB per formula unit.", "The remaining notes are on the crystal's structure and ground state.", "Another structure of this formula, one from the Materials Project in space group P4/mmm too but with its atoms arranged differently, lies 48 meV per atom below the crystal."]}, "run_times": {"this_property": ["r²SCAN relaxation in a fixed cell, 5 runs (4 atoms, 4,032 k-points, spin-polarised, 1 step): 8 to 20 s each on 16 vCPUs (Intel Xeon), summing to 69 s."]}}